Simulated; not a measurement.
{"formula": "Sc3Zr3FeSb2", "space_group": "P-62m", "property": "orbital make-up of the electronic states", "method": {"name": "r²SCAN, with Löwdin's projections of the states", "program": "our DFT code", "known_error": "In our tests on 61 crystals, our DFT code and VASP agreed within 0.05 eV on a centre and 1 point on a share nine times in ten, but another choice of orbitals often changes a share by 10 to 60% of itself, and typically moves a centre by 0.1 eV, or by 0.3 for an early metal's d and 0.7 for a metal's p."}, "notes": ["Our DFT code projects the states on free atoms' orbitals, made orthogonal by Löwdin's method, and our own script averages over energy, so counts and shares are approximate.", "A shell's centre is the mean energy of the middle 80% of its filled states, over all its element's atoms, and its marks are the means around their 10% and 90% points. Its count includes its share of the bonds, so a formally empty shell has one too.", "Energies are from the Fermi level, and states are counted down to −12 eV, or −17 for Sc 3d, Zr 4d, Sb 5s and Sb 5p. A shell may have gaps between its marks, so its centre is a mean and needn't be a level. Weight in a distant band can pull a mark far out, and the centre too.", "Densities of states are of both spins, and are converged to about 5%, except beside narrow peaks and in dips. Those at the Fermi level are averaged over about 0.1 eV, so beside a steep edge they take in its tail.", "The rest of the states lies in shells that aren't named, such as most elements' outer s, or in no orbital, as between the atoms. Most metals' empty p shells aren't projected on, so their neighbours' counts and shares take in part of that weight.", "The d shell of Sc is wide enough to take in part of the neighbours' states, so its weight in the filled states and at the Fermi level can be too high.", "These states are calculated without spin–orbit coupling, which would split Sb 5p.", "The remaining notes are on the crystal's structure and ground state.", "r²SCAN puts the magnetic metals Cr, Fe and Co too low in energy beside many of their compounds, so one that has been made can seem unstable, most of all where that element is among its competing phases.", "r²SCAN can give a metal moments that are too large, or that the real one lacks, and can choose the wrong order."], "values": {"filled_shells": {"Sc 3d": {"electrons_per_atom": 1.8, "centre_eV": -1.47, "lower_mark_eV": -4.5, "upper_mark_eV": -0.2}, "Zr 4d": {"electrons_per_atom": 3.2, "centre_eV": -1.61, "lower_mark_eV": -3.7, "upper_mark_eV": -0.3}, "Fe 3d": {"electrons_per_atom": 6.7, "centre_eV": -2.46, "lower_mark_eV": -3.3, "upper_mark_eV": -1.0}, "Sb 5s": {"electrons_per_atom": 1.5, "centre_eV": -9.98, "lower_mark_eV": -10.5, "upper_mark_eV": -7.8}, "Sb 5p": {"electrons_per_atom": 3.9, "centre_eV": -3.25, "lower_mark_eV": -4.7, "upper_mark_eV": -1.3}}, "states_at_the_fermi_level_per_eV_per_atom": 0.66, "mean_states_per_eV_per_atom_in_ranges_from_the_fermi_level": {"−1.5 to 0 eV": 1.01, "−0.3 to 0 eV": 0.83, "0 to 0.3 eV": 0.71, "0 to 1.5 eV": 0.91}, "shares_at_the_fermi_level_percent": {"Zr 4d": 46, "Sc 3d": 36, "Fe 3d": 6, "Sb 5p": 4, "the rest": 9}, "states_at_the_fermi_level_per_eV_per_atom_of_its_element": {"Sc 3d": 0.7, "Zr 4d": 0.9, "Fe 3d": 0.36, "Sb 5s": 0.003, "Sb 5p": 0.1}}, "structure": {"cell": {"a": 7.689, "c": 3.901}, "sites": [["Sc", "3f", 0.4001, 0, 0], ["Zr", "3g", 0.7675, 0, 0.5], ["Fe", "1a", 0, 0, 0], ["Sb", "2d", "1/3", "2/3", 0.5]], "relaxed_in": "r²SCAN", "starting_structure": "a calculated one from the Open Quantum Materials Database"}, "ground_state": {"method": "r²SCAN", "program": "our DFT code", "energy_above_hull_meV_per_atom": 51, "magnetic_order": "ferromagnetic"}, "notes_on_the_results": {"notes": ["Within 1.5 eV of the Fermi level the density of states, per eV and atom and averaged over about 0.1 eV, is highest (1.44) at −1.40 eV. It stays above half of that from −1.68 to −0.83 eV, which reaches beyond those 1.5 eV. Within 1.5 eV of the Fermi level it is lowest (0.55) at −0.75 eV."]}, "run_times": {"this_property": ["Our DFT code, r²SCAN single point with density of states (9 atoms, 324 k-points, 1,700-point k-mesh for the density of states, spin-polarised): 64 s on 16 vCPUs (AMD EPYC)."]}}